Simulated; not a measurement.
{"formula": "KCdBr2Cl", "space_group": "P2_1/m", "property": "Bader charges", "method": {"name": "r²SCAN+rVV10, with Bader's analysis of the density", "program": "our DFT code", "known_error": "In our tests on over 100 crystals, our DFT code's and VASP's mean charges of an element differed by 0.01 e in the median, and by about 0.3 e at most, in perchlorates, where our DFT code's match a calculation with all the electrons."}, "notes": ["A Bader charge is not an oxidation state: in a salt it's usually smaller, and in an alloy it also counts how the atoms share the space.", "Our own script averages the atoms' charges, and gives any maximum of the density on a bond between two like atoms of a non-metal or metalloid to those atoms.", "The remaining notes are on the crystal's structure and ground state.", "The gap of a halide in r²SCAN+rVV10 is typically 25 to 35% too narrow, by our tests."], "values": {"mean_charges_e": {"K": 0.86, "Cd": 1.12, "Br": -0.62, "Cl": -0.73}, "mean_basin_volumes_Å3": {"K": 21.2, "Cd": 17.0, "Br": 35.5, "Cl": 35.0}}, "structure": {"cell": {"a": 8.568, "b": 4.187, "c": 8.387, "beta": 99.31}, "sites": [["K", "2e", 0.1962, 0.25, 0.36], ["Cd", "2e", 0.3457, 0.25, 0.8311], ["Br", "2e", 0.5986, 0.25, 0.3706], ["Br", "2e", 0.6743, 0.25, 0.9388], ["Cl", "2e", 0.0584, 0.25, 0.7137]], "relaxed_in": "r²SCAN+rVV10", "starting_structure": "a calculated one from the Alexandria database"}, "ground_state": {"method": "r²SCAN+rVV10", "program": "our DFT code", "energy_above_hull_meV_per_atom": 40, "magnetic_order": "none"}, "notes_on_the_results": {"notes": ["The basins leave out 3% of the cell, where the density is under 0.001 electrons per bohr³."]}, "run_times": {"this_property": ["Our DFT code, r²SCAN+rVV10 single point with Bader charges (10 atoms, 140 k-points): 33 s on 16 vCPUs (Intel Xeon)."]}}